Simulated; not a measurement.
{"formula": "CaNiVO(PO4)2", "space_group": "Pnma", "property": "magnetic ground state among collinear orders", "method": {"name": "r²SCAN+U (U = 2.4 eV on Ni and 1 eV on V)", "program": "dft", "known_error": "On oxides and halides with a U in our tests, it told rightly whether a magnet has a net moment or is an antiferromagnet in 158 of 184, missed measured ordered moments by 0.3 μB on average, and gave an order to 10 of 11 that really have none. Its competing phases and elements may have used one too. Put on one zero, their energies agreed within 0.13 meV per atom in nine of ten, but about one magnetic run in fifty ended in another state."}, "notes": ["The moments are spins alone, and a site's is that within a sphere whose radius is about 0.4 of its atom's shortest bond.", "A label such as O2 counts that element's sites, in the structure's order.", "In our tests on oxides, the gap in r²SCAN with a U missed measured ones by 0.5 eV on average, and was about as often too wide as too narrow."], "caution": "Some of these results are doubtful; see the notes after them.", "values": {"magnetic_order": "antiferromagnetic", "kind_of_order_is_decided_in_this_method": true, "net_moment_μB_per_formula_unit": 0.0, "site_moments_μB": {"Ni": [1.71, -1.71], "V": [0.78, -0.78], "O2": [0.05, -0.05], "O5": [0.05, -0.05]}, "list_of_orders": [{"order": "the ground state's order (spins opposed in none of the Ni–Ni pairs at 3.20 Å, none of the Ni–V pairs at 3.42 Å, all of the V–V pairs at 5.16 Å and half of the Ni–V pairs at 5.74 Å)", "energy_meV_per_magnetic_atom": -1.5}, {"order": "spins opposed in none of the Ni–Ni pairs at 3.20 Å, none of the Ni–V pairs at 3.42 Å, none of the V–V pairs at 5.16 Å and all of the Ni–V pairs at 5.74 Å", "energy_meV_per_magnetic_atom": -0.6}, {"order": "parallel spins", "energy_meV_per_magnetic_atom": 0}, {"order": "spins opposed in all of the Ni–Ni pairs at 3.20 Å, half of the Ni–V pairs at 3.42 Å, all of the V–V pairs at 5.16 Å and half of the Ni–V pairs at 5.74 Å", "energy_meV_per_magnetic_atom": 9.8}, {"order": "Ni opposed to V (spins opposed in none of the Ni–Ni pairs at 3.20 Å, all of the Ni–V pairs at 3.42 Å, none of the V–V pairs at 5.16 Å and all of the Ni–V pairs at 5.74 Å)", "energy_meV_per_magnetic_atom": 17.7}]}, "structure": {"cell": {"a": 14.109, "b": 6.402, "c": 7.348}, "sites": [["Ca", "4c", 0.219, 0.25, 0.1212], ["Ni", "4a", 0, 0, 0], ["V", "4c", 0.1179, 0.25, 0.656], ["P", "4c", 0.3095, 0.25, 0.6173], ["P", "4c", 0.4366, 0.25, 0.1465], ["O", "4c", 0.0132, 0.25, 0.4969], ["O", "4c", 0.0631, 0.25, 0.8581], ["O", "4c", 0.2322, 0.25, 0.4655], ["O", "4c", 0.2461, 0.25, 0.7906], ["O", "4c", 0.4835, 0.25, 0.3342], ["O", "8d", 0.1302, 0.5519, 0.1115], ["O", "8d", 0.1308, 0.5608, 0.6299]], "relaxed_in": "r²SCAN+U (U = 2.4 eV on Ni and 1 eV on V)", "starting_structure": "a measured one from the Crystallography Open Database"}, "ground_state": {"method": "r²SCAN+U", "program": "dft", "energy_above_hull_meV_per_atom": 0}, "notes_on_the_results": {"notes": ["By their coarse meshes of k-points, the list's energies can be several meV off.", "Spins are parallel out to 3.42 Å, and opposed in all of the V–V pairs at 5.16 Å and in all of the Ni–V pairs at 5.34 Å.", "This is the lowest state found from 31 collinear starts. The list's distances and energies, per Ni or V atom, are from rougher runs with fewer k-points, on the structure relaxed from parallel spins. With the full k-points, and relaxed only where that promised a gain, this state lies 1.5 meV per Ni or V atom below parallel spins. Relaxing this order promised next to no gain, so its structure is the one to which the parallel start relaxed. The list leaves out further states, from +3.7 up.", "The electrons with a U may settle in several states, and this is the lowest that a search found in this cell."]}}